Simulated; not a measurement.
{"formula": "K2Ti6O13", "space_group": "C2/m", "property": "relaxed structure and ground state", "method": {"name": "r²SCAN", "program": "dft", "in_general": "The crystal is relaxed with density functional theory in a plane-wave PAW code, using r²SCAN, a meta-GGA functional, with spin. DFT starts from a learned potential's guess (PET-MAD or PET-OMat) where that lies near the starting structure, and from the starting structure too where the guess goes far. A few collinear magnetic orders are tried wherever a moment survives, and the relaxation keeps the starting symmetry unless such an order lowers it. All this is at 0 K, for perfectly ordered crystals, without zero-point energy, spin–orbit coupling, a Hubbard U or long-range dispersion forces."}, "values": {"volume_Å3_per_atom": 12.69, "density_g_per_cm3": 3.57, "formation_energy_eV_per_atom": -3.199, "cohesive_energy_eV_per_atom": 6.38, "band_gap_eV": 3.29, "least_direct_gap_eV": 3.37, "magnetic_order": "none"}, "structure": {"cell": {"a": 15.625, "b": 3.787, "c": 9.138, "beta": 99.81}, "sites": [["K", "4i", 0.4545, 0, 0.2448], ["Ti", "4i", 0.1146, 0, 0.0965], ["Ti", "4i", 0.1709, 0, 0.4376], ["Ti", "4i", 0.2319, 0, 0.7761], ["O", "2a", 0, 0, 0], ["O", "4i", 0.0779, 0, 0.2908], ["O", "4i", 0.1346, 0, 0.6159], ["O", "4i", 0.1669, 0, 0.9157], ["O", "4i", 0.2392, 0, 0.2406], ["O", "4i", 0.2965, 0, 0.5716], ["O", "4i", 0.3581, 0, 0.887]], "relaxed_in": "r²SCAN", "starting_structure": "a measured one from the Crystallography Open Database", "before_relaxation": {"space_group": "C2/m", "cell": {"a": 15.582, "b": 3.82, "c": 9.112, "beta": 99.76}, "sites": [["K", "4i", 0.454, 0, 0.2474], ["Ti", "4i", 0.1142, 0, 0.098], ["Ti", "4i", 0.1716, 0, 0.4386], ["Ti", "4i", 0.2325, 0, 0.7762], ["O", "2a", 0, 0, 0], ["O", "4i", 0.0764, 0, 0.291], ["O", "4i", 0.133, 0, 0.616], ["O", "4i", 0.1677, 0, 0.917], ["O", "4i", 0.237, 0, 0.237], ["O", "4i", 0.2964, 0, 0.572], ["O", "4i", 0.3591, 0, 0.891]]}}, "measured": ["Measured at an unlisted temperature: a = 15.582 Å, b = 3.820 Å, c = 9.112 Å and β = 99.76° (Cid-Dresdner and Buerger, Zeitschrift für Kristallographie 117, 411, 1962; COD 9008090). The relaxed volume is 0.3% smaller. In the measured cell, the relaxed fractional coordinates put every atom within 0.05 Å of its measured place."], "notes_on_the_results": {"notes": ["Relaxed K₂Ti₆O₁₃: space group C2/m, 21 atoms in the primitive cell, 12.69 Å³ per atom, 3.57 g/cm³", "Neighbours: K has 8 O at 2.68 to 3.10 Å [3 more O at 3.35 to 3.36 Å]. Ti1, Ti2 and Ti3 have 6 O at 1.76 to 2.27 Å [TiO₆ octahedron, uneven bonds, angles 77 to 109°]. O1 has 2 Ti at 1.86 Å (180° apart) and 4 K at 3.10 Å. O2 and O3 have 2 Ti at 1.80 to 1.96 Å (111° apart) and 2 K at 2.68 to 2.78 Å. O4 has 2 Ti at 1.76 and 1.96 Å (170° apart) and 2 K at 2.90 Å. O5 and O6 have 4 Ti at 1.96 to 2.27 Å. O7 has 3 Ti (2 at 1.94 and 1 at 2.06 Å). The shortest Ti–Ti distance is 3.08 Å, K–Ti 3.45 Å and K–K 3.79 Å.", "Formation energy: −3.199 eV per atom, from bcc K (space group Im-3m), ω-Ti (space group P6/mmm, lower in r²SCAN than its usual form) and O₂ molecules.", "Magnetism: no moments survive from a start with parallel spins.", "Band gap (r²SCAN): 3.29 eV, indirect, from the zone-boundary point k = (0.5, 0.5, −0.5) to Γ. The least direct gap is 3.37 eV, at the zone-boundary point k = (0.5, 0.5, 0). Here k is in the reciprocal axes of the conventional cell."]}, "run_times": {"this_calculation": ["r²SCAN single point (21 atoms, 36 k-points, spin-polarised): 17 s on 4 vCPUs (AMD EPYC).", "r²SCAN single point (21 atoms, 150 k-points): 10 s on 16 vCPUs (AMD EPYC).", "r²SCAN relaxation (21 atoms, 36 k-points, 6 steps): 9 s on 16 vCPUs (AMD EPYC).", "r²SCAN single point with band energies, 2 runs (21 atoms, 36 k-points): 7 s (bands at 46 k-points) and 10 s (bands at 89 k-points) on 16 vCPUs (AMD EPYC).", "Together these used 11 vCPU-minutes."]}}